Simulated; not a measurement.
{"material": "amorphous SiO₂/largely crystalline HfO₂ with an oxide layer of 75% Sr and 25% Li", "family": "dipole layers between amorphous silica and largely crystalline hafnia", "design": {"dopant": "Sr", "codopant": "Li", "share": 25}, "added_cations_1e14_per_cm2": {"Li": 1.81, "Sr": 5.44}, "method": "Learned potentials made this structure. NEP89 quenched the two films, and PET-MAD relaxed them, and then, with every mass set to 25 u, melted the middle of the stack at 5000 K, held it at 3200 K for 4.5 ps, cooled it to 1400 K in 9 ps and then to 100 K, and relaxed it. r²SCAN at 500 eV (PAW, Γ point, dipole correction) then relaxed it for up to 12 steps, towards 0.12 eV/Å. Atoms tagged 0 stayed where the potentials put them, and those tagged 2 moved as one body. The undoped stacks' and crystalline oxides' values were calculated beforehand in the DFT code, with the same PAW files. A threshold shift is the vacuum step of a blank, which is the same stack with a layer of HfO₂, less this stack's.", "check_against_measurements": "This method missed its check: for six elements, differences between mean shifts were 0.32 V off, where 0.25 was allowed and predicting no change gives 0.44. That supports a large change's direction, and not its size. The other quantities are unchecked. No measured shift was compared for Li. Measured with Sr alone, in other stacks: the most negative of five caps of unknown dose (Kirsch et al., Applied Physics Letters, 2008), whose shifts were 0.25 to 0.6 V in size (Sivasubramani et al., VLSI Symposium 2007).", "limits": "There is no silicon channel, gate metal or fixed charge, and the layer was put at the interface by hand. The potentials have no explicit long-range electrostatics. PET-MAD's energies favour large dipoles more than r²SCAN's do, so it probably exaggerates differences between layers. The slab's free faces can set its gap. The melt's height is fixed by an assumed volume for each oxide, which the added thickness mostly repeats.", "note": "This is one small glass. Its step scatters from glass to glass by 0.6 to 1.2 V, depending on the layer, so only the mean of many is a prediction. A state's shares are as the DFT code divides it among the atoms, and another division would give other shares.", "zero_of_the_shifts": "The blank only adds HfO₂ to HfO₂, which should shift nothing, yet its vacuum step lies 0.26 ± 0.05 V from that of the stack with no layer, for an unknown cause. So the zero of these shifts is unsure by about that much, and those from the blank were mostly more negative than the measured ones.", "threshold_shift_of_all_cells_V": {"mean": -1.219, "standard_error": 0.075, "cells": 128, "mean_from_the_stack_with_no_layer": -0.954}, "r2SCAN": {"vacuum_step_hafnia_less_silica_eV": 0.226, "slab_gap_eV": 3.629, "highest_filled_state_shares": {"O": 0.95, "Si": 0.0, "Hf": 0.05, "Sr": 0.0, "Li": 0.0}, "lowest_empty_state_shares": {"O": 0.63, "Si": 0.17, "Hf": 0.04, "Sr": 0.14, "Li": 0.02}, "threshold_shift_V": -1.834, "largest_force_left_eV_per_angstrom": 0.069, "dopants": {"Li": {"effective_coordination_number": 3.06, "oxygen_bond_angstrom": 1.99, "share_of_its_oxygens_on_Si": 1.0, "share_of_its_oxygens_on_Hf": 0.14}, "Sr": {"effective_coordination_number": 5.17, "oxygen_bond_angstrom": 2.519, "share_of_its_oxygens_on_Si": 0.5, "share_of_its_oxygens_on_Hf": 0.55}}, "Si_O_Si_bridges": 42, "oxygens_on_one_Si": 12, "O_O_bonds": 0}, "structure_from_the_learned_potentials": {"cell_angstrom": [10.5, 10.5, 28.0], "elements": "O O O Si O Si O Si O O O Si Si O Si O Si O O Si O O O Si Si O O O Si Si O Si O Si O Si O Si O Si O O Si O Si O O O O Si O O O O O O O O O O Si O Si O Si O O O O O Si O Hf Hf O Hf O O O O O O Hf O Hf Hf O Hf O Hf O O O O O Hf Hf Hf O O Hf O Hf O O O O Hf Hf O O O Hf O O O Hf O O Hf O O O Hf O O O O O O Hf O Hf O O O Hf O O Hf O O Hf O Sr Li Li Sr O O Sr Sr O Sr Sr O O O O", "tags": "111010011010001111101001000000111001010101100100101101010011110010001110222112122122121111221112111212121121212122121122212221212111212212121221111111111111111", "positions_angstrom": [[2.536, 5.921, 9.784], [2.2, 2.981, 10.42], [4.492, 0.15, 9.574], [3.048, 6.274, 8.263], [5.517, 5.716, 9.681], [3.704, 4.766, 5.798], [3.866, 1.414, 7.308], [4.442, 0.235, 11.194], [9.941, 9.577, 9.601], [5.513, 8.206, 5.183], [6.454, 5.187, 12.178], [8.765, 9.824, 6.116], [5.03, 0.634, 8.125], [2.208, 0.648, 5.359], [2.191, 8.968, 12.679], [4.943, 7.18, 11.69], [5.624, 7.11, 8.805], [0.334, 7.208, 10.504], [8.309, 1.321, 9.639], [8.962, 6.721, 6.307], [2.399, 7.454, 12.049], [8.94, 5.704, 7.587], [10.147, 10.12, 5.271], [1.636, 6.34, 11.075], [7.987, 1.631, 8.102], [7.657, 6.452, 5.336], [0.04, 3.918, 8.744], [5.44, 9.821, 7.234], [5.764, 9.775, 5.627], [8.961, 4.293, 8.383], [2.318, 8.9, 14.253], [6.133, 8.258, 11.368], [0.723, 1.412, 9.04], [3.611, 1.467, 5.708], [2.461, 5.691, 5.195], [5.153, 5.582, 11.271], [8.666, 0.412, 7.306], [7.305, 2.153, 15.536], [1.766, 6.825, 7.442], [0.782, 10.344, 8.849], [6.324, 6.992, 7.381], [8.23, 4.483, 9.791], [3.208, 3.008, 11.724], [6.371, 1.542, 8.175], [6.106, 6.777, 5.775], [9.834, 7.368, 15.075], [8.414, 3.063, 7.453], [5.112, 5.533, 5.372], [5.758, 9.819, 11.706], [1.471, 6.856, 5.833], [6.412, 8.218, 9.742], [3.235, 10.067, 12.049], [4.819, 0.511, 5.031], [1.086, 5.237, 12.062], [8.879, 8.308, 6.712], [2.522, 2.725, 13.128], [3.632, 4.993, 7.418], [3.628, 3.132, 5.385], [0.635, 9.317, 12.156], [4.462, 1.834, 11.534], [0.478, 8.807, 10.612], [7.455, 7.686, 12.137], [1.202, 9.896, 5.778], [1.726, 8.403, 5.298], [7.472, 6.22, 13.001], [1.096, 9.805, 7.382], [4.09, 7.516, 8.461], [7.354, 10.024, 5.299], [6.968, 3.768, 15.69], [4.059, 4.456, 11.624], [0.623, 2.839, 9.89], [10.402, 6.494, 5.565], [4.239, 9.471, 22.535], [9.496, 9.466, 22.547], [5.386, 0.718, 22.969], [3.231, 9.471, 18.814], [2.041, 5.755, 17.078], [0.46, 2.466, 21.15], [9.828, 9.915, 17.09], [5.712, 5.97, 21.15], [5.382, 4.22, 22.964], [4.772, 6.042, 17.169], [4.235, 5.967, 22.534], [8.242, 2.466, 20.964], [5.92, 0.633, 17.63], [1.577, 0.718, 21.432], [9.676, 4.227, 19.119], [8.836, 5.745, 15.451], [1.865, 4.222, 19.234], [8.579, 6.035, 18.879], [0.463, 9.467, 21.152], [8.237, 5.969, 20.963], [1.877, 0.733, 19.362], [10.058, 2.485, 17.336], [4.387, 4.316, 18.978], [1.572, 7.716, 21.428], [5.883, 4.362, 17.478], [3.366, 2.531, 18.813], [4.407, 7.74, 19.026], [2.946, 0.722, 22.907], [0.664, 0.829, 17.764], [0.139, 7.712, 22.962], [3.195, 6.002, 18.742], [5.382, 7.718, 22.965], [4.376, 0.694, 19.006], [9.7, 0.754, 19.244], [8.2, 0.718, 22.925], [5.878, 7.726, 17.676], [4.237, 2.467, 22.536], [7.103, 0.675, 19.307], [2.985, 5.964, 20.945], [9.816, 5.812, 17.285], [1.573, 4.216, 21.429], [2.991, 9.478, 20.947], [2.081, 2.404, 17.24], [5.717, 9.47, 21.155], [8.633, 2.477, 18.873], [8.441, 1.76, 14.457], [2.942, 4.219, 22.903], [9.494, 2.463, 22.546], [0.457, 5.965, 21.146], [9.556, 7.802, 18.975], [8.197, 7.718, 22.92], [6.827, 4.218, 21.446], [0.139, 4.214, 22.964], [7.116, 4.147, 19.089], [2.99, 2.465, 20.946], [7.047, 7.673, 19.315], [2.943, 7.72, 22.897], [7.335, 6.119, 17.196], [8.59, 9.529, 18.823], [0.041, 4.51, 15.333], [9.491, 5.964, 22.546], [4.719, 9.443, 17.135], [8.196, 4.217, 22.92], [8.246, 9.475, 20.964], [0.631, 4.233, 17.509], [0.143, 0.715, 22.967], [1.944, 7.753, 19.238], [6.832, 0.719, 21.449], [7.626, 1.843, 17.163], [5.716, 2.468, 21.156], [6.827, 7.719, 21.447], [4.96, 2.503, 17.369], [0.114, 2.959, 13.539], [9.715, 5.007, 11.256], [8.154, 9.943, 9.46], [8.464, 9.51, 15.099], [8.819, 5.327, 13.133], [2.094, 9.929, 17.163], [1.571, 6.2, 14.358], [0.657, 7.877, 17.14], [7.141, 6.664, 14.507], [7.668, 2.835, 11.311], [3.516, 0.302, 15.301], [6.081, 1.011, 15.45], [1.774, 9.467, 9.829], [7.228, 9.345, 17.261], [10.162, 2.875, 11.184]]}, "structure_after_r2SCAN": {"cell_angstrom": [10.5, 10.5, 28.0], "elements": "O O O Si O Si O Si O O O Si Si O Si O Si O O Si O O O Si Si O O O Si Si O Si O Si O Si O Si O Si O O Si O Si O O O O Si O O O O O O O O O O Si O Si O Si O O O O O Si O Hf Hf O Hf O O O O O O Hf O Hf Hf O Hf O Hf O O O O O Hf Hf Hf O O Hf O Hf O O O O Hf Hf O O O Hf O O O Hf O O Hf O O O Hf O O O O O O Hf O Hf O O O Hf O O Hf O O Hf O Sr Li Li Sr O O Sr Sr O Sr Sr O O O O", "tags": "111010011010001111101001000000111001010101100100101101010011110010001110222112122122121111221112111212121121212122121122212221212111212212121221111111111111111", "positions_angstrom": [[2.567, 5.874, 9.744], [2.329, 3.027, 10.39], [4.469, 0.153, 9.552], [3.048, 6.274, 8.263], [5.618, 5.789, 9.653], [3.704, 4.766, 5.798], [3.866, 1.414, 7.308], [4.521, 0.301, 11.155], [10.052, 9.638, 9.665], [5.513, 8.206, 5.183], [6.66, 5.309, 12.116], [8.765, 9.824, 6.116], [5.03, 0.634, 8.125], [2.208, 0.648, 5.359], [2.368, 8.949, 12.658], [5.102, 7.257, 11.684], [5.629, 7.173, 8.783], [0.416, 7.234, 10.513], [8.34, 1.33, 9.63], [8.962, 6.721, 6.307], [2.576, 7.511, 11.877], [8.94, 5.704, 7.587], [10.147, 10.12, 5.271], [1.73, 6.365, 11.039], [7.987, 1.631, 8.102], [7.657, 6.452, 5.336], [0.04, 3.918, 8.744], [5.44, 9.821, 7.234], [5.764, 9.775, 5.627], [8.961, 4.293, 8.383], [2.666, 8.77, 14.182], [6.23, 8.372, 11.265], [0.863, 1.444, 9.005], [3.611, 1.467, 5.708], [2.461, 5.691, 5.195], [5.346, 5.665, 11.244], [8.666, 0.412, 7.306], [7.597, 2.531, 14.954], [1.766, 6.825, 7.442], [0.876, 10.368, 8.86], [6.324, 6.992, 7.381], [8.266, 4.487, 9.8], [3.385, 3.098, 11.648], [6.371, 1.542, 8.175], [6.106, 6.777, 5.775], [10.087, 7.928, 14.605], [8.414, 3.063, 7.453], [5.112, 5.533, 5.372], [5.854, 9.918, 11.649], [1.471, 6.856, 5.833], [6.376, 8.356, 9.629], [3.335, 10.168, 12.061], [4.819, 0.511, 5.031], [1.327, 5.205, 12.006], [8.879, 8.308, 6.712], [2.838, 2.835, 13.122], [3.632, 4.993, 7.418], [3.628, 3.132, 5.385], [0.815, 9.349, 12.169], [4.598, 1.906, 11.443], [0.607, 8.831, 10.634], [7.644, 7.828, 11.828], [1.202, 9.896, 5.778], [1.726, 8.403, 5.298], [7.7, 6.428, 12.789], [1.096, 9.805, 7.382], [4.09, 7.516, 8.461], [7.354, 10.024, 5.299], [7.188, 4.102, 15.037], [4.231, 4.556, 11.62], [0.732, 2.868, 9.852], [10.402, 6.494, 5.565], [4.824, 9.866, 21.936], [10.081, 9.861, 21.948], [5.971, 1.113, 22.37], [3.779, 9.84, 18.221], [2.65, 6.071, 16.506], [1.045, 2.861, 20.552], [10.372, 10.364, 16.462], [6.296, 6.365, 20.551], [5.967, 4.615, 22.365], [5.33, 6.418, 16.572], [4.82, 6.362, 21.935], [8.827, 2.861, 20.365], [6.42, 0.988, 17.091], [2.162, 1.113, 20.834], [10.212, 4.604, 18.528], [9.382, 6.239, 14.996], [2.427, 4.604, 18.663], [9.194, 6.487, 18.325], [1.048, 9.862, 20.553], [8.822, 6.364, 20.364], [2.442, 1.158, 18.768], [10.562, 2.888, 16.684], [4.939, 4.702, 18.404], [2.157, 8.111, 20.83], [6.412, 4.725, 16.934], [3.898, 2.908, 18.235], [5.003, 8.116, 18.447], [3.531, 1.117, 22.309], [1.195, 1.246, 17.192], [0.724, 8.107, 22.363], [3.773, 6.398, 18.171], [5.966, 8.113, 22.367], [4.929, 1.062, 18.463], [10.256, 1.167, 18.654], [8.785, 1.113, 22.327], [6.44, 8.094, 17.078], [4.821, 2.862, 21.938], [7.676, 1.089, 18.702], [3.57, 6.359, 20.346], [10.458, 6.294, 16.771], [2.158, 4.611, 20.831], [3.576, 9.874, 20.348], [2.608, 2.809, 16.632], [6.302, 9.866, 20.556], [9.141, 2.869, 18.264], [8.676, 2.149, 13.802], [3.527, 4.614, 22.304], [10.079, 2.858, 21.948], [1.042, 6.36, 20.548], [10.167, 8.252, 18.374], [8.782, 8.113, 22.321], [7.412, 4.613, 20.847], [0.724, 4.61, 22.366], [7.652, 4.463, 18.523], [3.574, 2.86, 20.347], [7.645, 8.068, 18.704], [3.528, 8.115, 22.299], [7.928, 6.41, 16.692], [9.167, 9.93, 18.223], [0.63, 4.985, 14.873], [10.076, 6.359, 21.947], [5.244, 9.807, 16.577], [8.781, 4.612, 22.321], [8.831, 9.87, 20.365], [1.151, 4.632, 16.987], [0.728, 1.11, 22.368], [2.523, 8.143, 18.6], [7.416, 1.114, 20.85], [8.088, 2.257, 16.521], [6.301, 2.863, 20.557], [7.411, 8.114, 20.848], [5.454, 2.862, 16.821], [0.413, 3.2, 13.432], [9.784, 5.1, 11.095], [8.271, 9.963, 9.43], [8.884, 9.979, 14.577], [9.094, 5.623, 12.849], [2.642, 10.385, 16.59], [2.758, 5.87, 14.092], [1.287, 8.314, 16.366], [7.432, 6.99, 14.248], [7.847, 2.816, 11.422], [3.945, 0.829, 14.773], [6.443, 1.342, 14.882], [1.884, 9.477, 9.802], [7.758, 9.742, 16.69], [10.297, 2.88, 11.143]]}, "run_times": ["melt and quench of 2 cells with the learned potential PET-MAD, 64 runs (159 atoms): 2,457 to 6,247 s each on 4 vCPUs (AMD EPYC, Intel Xeon).", "r²SCAN relaxation, 128 runs (159 atoms): 148 to 805 s each on 16 vCPUs (AMD EPYC, Intel Xeon).", "HSE06 single point, 4 runs (159 atoms): 485 to 818 s each on 16 vCPUs (AMD EPYC, Intel Xeon)."]}